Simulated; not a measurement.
{"formula": "AlSiP", "space_group": "P3m1", "property": "point defect", "of": {"defect": "O on P's site", "site": ["P", "1b", "1/3", "2/3", 0.0863]}, "method": {"name": "HSE06 supercell at one k-point, with the atoms held where r²SCAN left them after a search in PBEsol, and corrected for its size", "program": "VASP 6.6.1, with our DFT code for the band gap and the permittivities, our DFT code for the step to the valence-band top, and pydefect 0.10.1 for the correction", "known_error": "Twenty donors' levels were 0.13 eV from measured ones on average, but the eight deeper than 0.1 eV were 0.3 off and the worst 1.2. Any check of this hybrid's levels against measurement, here or in the notes, used r²SCAN's step from the supercell's highest filled level to the valence-band top. None was repeated with the hybrid's own step, which is used here. That step is calculated in our DFT code, and is taken to be the same in VASP."}, "notes": ["Only the nearest neighbours are listed, so longer bonds may be left out.", "The remaining notes are on the crystal's structure and ground state.", "The gap in r²SCAN is typically 20 to 30% too narrow, by our tests."], "caution": "Some of these results are doubtful; see the notes after them.", "structure": {"cell": {"a": 3.865, "c": 9.527}, "sites": [["Al", "1a", 0, 0, 0], ["Al", "1b", "1/3", "2/3", 0.3331], ["Si", "1a", 0, 0, 0.7401], ["Si", "1c", "2/3", "1/3", 0.6586], ["P", "1b", "1/3", "2/3", 0.0863], ["P", "1c", "2/3", "1/3", 0.4181]], "relaxed_in": "r²SCAN", "starting_structure": "a calculated one from the Alexandria database"}, "values": {"host_band_gap_eV": 1.65, "stable_charges": [1, 0], "further_charges_may_be_stable": true, "transition_levels": [{"charges": "+1/0", "above_valence_band_eV": 1.19, "below_conduction_band_eV": 0.46}]}, "ground_state": {"method": "r²SCAN", "program": "our DFT code", "energy_above_hull_meV_per_atom": 58, "magnetic_order": "none"}, "notes_on_the_results": {"notes": ["Charges from +1 to −1 were calculated, in a supercell of 54 atoms whose images lie 11.6 Å apart. There, at one mean-value k-point, away from Γ, VASP relaxed 13 defect structures with PBEsol, and then, with r²SCAN, the best at each charge that the defect held. A relaxation stops, often at its first step in the second functional, once it is predicted to gain under 4 meV more in the first or 8 meV in the second, and that gain is counted. One that runs out of steps may have up to 50 meV left. The size correction (after Kumagai and Oba) uses a static permittivity of 10.3 to 10.5 by axis. Of two sites it is on the one that is lowest at a charge of +1, by 0.39 eV in PBEsol. Its other charges were started only there, and on another site its levels may differ.", "VASP then ran HSE06 on three of the defect's structures and on the perfect cell, with the atoms held. Those are the states that were stable in r²SCAN or might become so, and the hybrid hasn't tested any other charge. The valence-band top is the perfect cell's highest level, moved by HSE06's own step from its k-point to the true top, and the gap of 1.7 eV is HSE06's by our DFT code. The step from the perfect cell's highest filled level to the valence-band top is 0.24 eV, by two HSE06 runs in our DFT code on r²SCAN's structures: the perfect supercell at its one k-point, and the crystal's own cell on a k-mesh. Having only one k-point shifts that level, usually downwards through the exact exchange, and counting the step from it cancels that error.", "A carrier is widely spread in the hybrid. In so small a cell its exchange with itself and the size correction then make its level too deep, so that isn't settled.", "A charge of −1 isn't counted, since its last carriers are probably the band's own, which only so small a cell holds near the defect.", "As the Fermi level rises through the gap, the defect's charge seems to go from +1 to 0, then −1. (+1/0) lies 1.19 eV above the valence-band top and 0.46 eV below the conduction-band bottom. (0/−1) isn't settled, and came out 1.56 eV above the valence-band top and 0.09 eV below the conduction-band bottom.", "Counting from the valence-band top, the study from r²SCAN's energies, in the same gap, has (+1/0) at 1.19 eV.", "At a charge of +1, it has 3 Al at 1.89 to 1.95 Å, where P had 4 Al at 2.35 to 2.38 Å (of which 1 Al is now 3.42 Å away), and lies 0.5 Å off the site. At a charge of 0, with one unpaired electron and 49% of the atoms' spin on one Al and one O, it has 3 Al at 1.87 to 1.93 Å, where P had 4 Al at 2.35 to 2.38 Å (of which 1 Al is now 3.22 Å away), and lies 0.6 Å off the site. At a charge of −1, it has 3 Al at 1.85 to 1.91 Å, where P had 4 Al at 2.35 to 2.38 Å (of which 1 Al is now 3.08 Å away), and lies 0.7 Å off the site.", "At a charge of −1 a carrier has a wide orbital, which in so small a cell gains up to 0.12 eV too much by exchange with itself, so it may be bound that much less."]}, "run_times": {"this_property": ["Our DFT code, r²SCAN single point (6 atoms, 72 k-points): 5 s on 4 vCPUs (AMD EPYC).", "Our DFT code, HSE06 single point with band energies (6 atoms, 144 k-points, bands at 1 k-point): 23 s on 16 vCPUs (AMD EPYC).", "Our DFT code, r²SCAN single point with band energies (6 atoms, 144 k-points, bands at 4 k-points): 4 s on 4 vCPUs (AMD EPYC).", "Our DFT code, r²SCAN DFPT Γ-point phonons, permittivity and Born charges with their ground state (6 atoms, 144 k-points, 576-point k-mesh for the density and further k-points of its own for the field's response): 17 s on 16 vCPUs (AMD EPYC).", "pydefect, finite-size charge corrections, 13 runs: 2 to 3 s each on 4 vCPUs (AMD EPYC), summing to 27 s.", "Our DFT code, HSE06 single point of the perfect supercell for the step to the valence-band top (54 atoms, 1 k-point): 13 s on 16 vCPUs (Intel Xeon).", "Our DFT code, HSE06 single point with band edges for the step to the valence-band top (6 atoms, 192 k-points): 21 s on 16 vCPUs (Intel Xeon).", "Its runs, timed or not, include those on the perfect crystal, and the semilocal search for the defect's structures."]}}